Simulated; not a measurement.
{"formula": "Cd4Te3S", "space_group": "Pmn2_1", "property": "point defect", "of": {"defect": "interstitial H"}, "method": {"name": "HSE06 supercell at one k-point, with the atoms held where r²SCAN+rVV10 left them after a search in PBEsol, and corrected for its size", "program": "VASP 6.6.1, with our DFT code for the band gap and the permittivities, and pydefect 0.10.1 for the correction", "known_error": "Hydrogen's levels were 0.09 eV from measured ones on average in eight semiconductors."}, "notes": ["Charges from +1 to −1 were calculated, in a supercell of 48 atoms whose images lie 10.7 Å apart. There, at one mean-value k-point, away from Γ, VASP relaxed eleven defect structures with PBEsol, and then, with r²SCAN+rVV10, the best at each charge that the defect held. A relaxation stops, often at its first step in the second functional, once it is predicted to gain under 4 meV more in the first or 8 meV in the second, and that gain is counted. One that runs out of steps may have up to 50 meV left. The size correction (after Kumagai and Oba) uses a static permittivity of 9.9 to 10.5 by axis.", "Only its likeliest places were calculated, so a lower one may have been missed. Only the nearest neighbours are listed, so longer bonds may be left out.", "The remaining notes are on the crystal's structure and ground state.", "The gap in r²SCAN+rVV10 is typically 20 to 30% too narrow, by our tests.", "With spin–orbit coupling a gap in r²SCAN+rVV10 is usually too narrow, so it needn't be nearer the real one than the gap without."], "caution": "The crystal's structure or ground state is in some doubt; see the notes after the results.", "structure": {"cell": {"a": 8.967, "b": 7.758, "c": 7.35}, "sites": [["Cd", "2a", 0, 0.1373, 0], ["Cd", "2a", 0, 0.8262, 0.4629], ["Cd", "4b", 0.2339, 0.6756, 0.0019], ["Te", "2a", 0, 0.1593, 0.6167], ["Te", "4b", 0.248, 0.3298, 0.1184], ["S", "2a", 0, 0.8284, 0.1166]], "relaxed_in": "r²SCAN+rVV10", "starting_structure": "a calculated one from the Alexandria database"}, "values": {"host_band_gap_eV": 1.64, "stable_charges": [1, -1], "transition_levels": [{"charges": "+1/-1", "above_valence_band_eV": 1.48, "below_conduction_band_eV": 0.16}]}, "ground_state": {"method": "r²SCAN+rVV10", "program": "our DFT code", "energy_above_hull_meV_per_atom": 14, "magnetic_order": "none"}, "notes_on_the_results": {"notes": ["VASP then ran HSE06 on three of the defect's structures and on the perfect cell, with the atoms held. Those are the states that were stable in r²SCAN or might become so, and the hybrid hasn't tested any other charge. The valence-band top is the perfect cell's highest level, moved by r²SCAN's step from its k-point to the true top, and the gap of 1.6 eV is HSE06's by our DFT code. These values leave out spin–orbit coupling, which narrows the ground state's gap by 0.19 eV.", "As the Fermi level rises through the gap, the defect's charge goes from +1 to −1. (+1/−1) lies 1.48 eV above the valence-band top and 0.16 eV below the conduction-band bottom. It takes more than one electron at once (negative U), and there the charge 0 lies 0.15 eV higher by a hydrogen-like estimate.", "Counting from the valence-band top, the study from r²SCAN+rVV10's energies, in the same gap, has (+1/−1) at 1.28 eV.", "At a charge of +1, it has 1 S at 1.35 Å, and one Cd atom has moved 1.0 Å away from it. At a charge of −1, it has 2 Cd at 1.94 Å.", "The remaining notes are on the crystal's structure and ground state.", "The ground state's band edges weren't searched for again with spin–orbit coupling, so its gap with that may be too wide."]}, "run_times": {"this_property": ["Our DFT code, r²SCAN single point, 2 runs (16 atoms): 22 s (3×3×3 k-mesh) and 55 s (96 k-points) on 4 vCPUs (AMD EPYC).", "Our DFT code, r²SCAN single point with band energies (16 atoms, 3×3×3 k-mesh, bands at 57 k-points): 32 s on 16 vCPUs (AMD EPYC).", "Our DFT code, r²SCAN single point with band energies (16 atoms, 3×3×3 k-mesh, bands at 4 k-points): 27 s on 4 vCPUs (AMD EPYC).", "Our DFT code, HSE06 single point (16 atoms, 36 k-points): 2.6 min on 32 vCPUs (AMD EPYC).", "Our DFT code, r²SCAN single point with band energies (16 atoms, 54 k-points, bands at 4 k-points): 31 s on 4 vCPUs (AMD EPYC).", "Our DFT code, r²SCAN DFPT Γ-point phonons, permittivity and Born charges with their ground state (16 atoms, 54 k-points, 250-point k-mesh for the density and further k-points of its own for the field's response): 7.2 min on 16 vCPUs (AMD EPYC).", "pydefect, finite-size charge corrections, 17 runs: 2 to 3 s each on 4 vCPUs (Intel Xeon), summing to 35 s.", "Its runs, timed or not, include those on the perfect crystal, and the semilocal search for the defect's structures."]}}